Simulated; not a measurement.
{"material": "monolayer GaSe on Sb(0001)", "family": "contacts to monolayer semiconductors", "design": {"channel": "GaSe", "contact": "Sb", "face": null}, "system": "monolayer GaSe on Sb(0001)", "channel": "GaSe", "contact": "Sb", "contact_structure": "arsenic type", "contact_face": "(0001)", "method": "One unstrained sheet on a slab of the contact, relaxed in r²SCAN+rVV10 by our DFT code, with 0.1 eV of Gaussian smearing, from a structure that the learned potential PET-MAD had chosen and relaxed. The free sheet's HSE06 band edges, with spin–orbit shifts from r²SCAN in VASP, are placed by the electrostatic potential at the sheet's innermost atoms. The values are the cells' weighted mean.", "check_against_measurements": {"summary": "Against published spectra of 18 monolayers on clean conductors (such as those of Bruix et al.), hole barriers were 0.20 eV off (root mean square, and 0.64 at worst), and the change from one channel to another 0.13 eV off, while three monolayer transistors' electron barriers (Xing et al. and Liu et al.) were 0.16 to 0.63 eV under the calculated ones. The change from one contact to another is much less sure: in those spectra it was 0.23 eV off, no better than predicting no change (0.20), and in devices, mostly of thicker flakes that were calculated as one sheet, it was 0.34 eV off against 0.42, a gain that rests on one laboratory's series, with only 5 of 14 large calculated changes measured at half their size or more. One more measured contact gave no result, as its relaxation didn't settle. A later comparison, with one spectrum each of MoSSe, WSSe, PtTe₂, phosphorene, arsenene and PbI₂ (such as that of Sakano et al.), was worse: their hole barriers were 0.38 eV off (0.73 for phosphorene), and a change of channel 0.41 eV, against 0.73 for predicting none. Beyond those, only the dichalcogenides of Mo and W, PtSe₂, InSe and GaSe were compared. The other properties, the metallic compounds and most of the other contacts weren't.", "properties": {"electron barrier": {"bar": "missed, with an error of 0.23 eV in a change of contact in spectra, against 0.20 for predicting no change, though it met the bar in devices and, over all the spectra, for a change of channel", "least_change_taken_as_resolved": "0.45 eV"}, "hole barrier": {"bar": "missed, with an error of 0.23 eV in a change of contact in spectra, against 0.20 for predicting no change, though it met the bar in devices and, over all the spectra, for a change of channel", "least_change_taken_as_resolved": "0.45 eV"}}, "failed": {"a barrier's change between two contacts, against spectra": "an error in a change of 0.23 eV, against a bar of 0.40 and 0.20 for predicting no change, though it beat that against devices"}}, "limits": "This is an ideal, clean and static contact to an undoped sheet, unlike a metal that is evaporated straight onto one. The free sheet's edges are moved rigidly, which leaves out the contact's screening of the gap and the mixing of their states. Barriers read from transistors can be far lower. Only pure Fe, Co and Ni have spin, and no charge density wave is looked for, though a contact's free top layer can relax into one. The sheet can shift one thin slab's work function by up to about 0.3 eV.", "definitions": "The electron barrier is the sheet's conduction edge less the Fermi level, and the hole barrier the Fermi level less its valence edge. The spacing is between the two facing planes of atoms. The work of separation parts the two without letting either relax.", "free_sheet": {"structure": "GaSe type", "lattice_A": [3.75, 3.75], "ionisation_energy_eV": 6.312, "electron_affinity_eV": 3.324}, "values": {"electron_barrier_eV": 0.822, "hole_barrier_eV": 2.166, "work_function_of_slab_underside_eV": 4.25, "vacuum_level_change_on_adding_sheet_eV": -0.094, "rigid_work_of_separation_J_per_m2": 0.208, "spacing_between_outer_planes_A": 3.585}, "cells": [{"contact_thickness": "6 planes", "contact_strains": [0.0007, 0.0007], "area_A2": 48.72, "weight": 0.5, "values": {"electron_barrier_eV": 0.79, "hole_barrier_eV": 2.198, "work_function_of_slab_underside_eV": 4.216, "vacuum_level_change_on_adding_sheet_eV": -0.093, "rigid_work_of_separation_J_per_m2": 0.208, "spacing_between_outer_planes_A": 3.576}, "largest_force_eV_per_A": 0.006, "structure_from_learned_potential": {"cell_A": [[7.5, 0.0, 0.0], [-3.75, 6.496, 0.0], [0.0, 0.0, 31.476]], "symbols": ["Ga", "Ga", "Se", "Se", "Ga", "Ga", "Se", "Se", "Ga", "Ga", "Se", "Se", "Ga", "Ga", "Se", "Se", "Sb", "Sb", "Sb", "Sb", "Sb", "Sb", "Sb", "Sb", "Sb", "Sb", "Sb", "Sb", "Sb", "Sb", "Sb", "Sb", "Sb", "Sb"], "positions_A": [[0.99, 0.447, 23.295], [0.984, 0.443, 20.847], [0.996, 2.608, 24.476], [1.001, 2.6, 19.664], [-0.866, 3.703, 23.298], [-0.851, 3.71, 20.852], [-0.885, 5.865, 24.474], [-0.889, 5.874, 19.666], [4.737, 0.449, 23.301], [4.732, 0.449, 20.856], [4.754, 2.618, 24.462], [4.774, 2.623, 19.703], [2.867, 3.685, 23.299], [2.867, 3.674, 20.856], [2.865, 5.857, 24.46], [2.849, 5.841, 19.699], [0.02, 0.024, 16.215], [3.715, 2.156, 16.221], [0.01, 4.316, 16.231], [1.246, 2.171, 14.685], [5.003, 4.324, 14.738], [1.249, 6.492, 14.733], [2.5, 4.33, 12.394], [-1.25, 6.496, 12.394], [6.25, 2.165, 12.394], [3.75, 6.496, 10.894], [3.75, 2.165, 10.894], [0.0, 4.33, 10.894], [1.25, 2.165, 8.499], [5.0, 4.33, 8.499], [1.25, 6.496, 8.499], [2.5, 4.33, 7.0], [-1.25, 6.496, 7.0], [6.25, 2.165, 7.0]]}, "structure_after_dft": {"cell_A": [[7.5, 0.0, 0.0], [-3.75, 6.496, 0.0], [0.0, 0.0, 31.476]], "symbols": ["Ga", "Ga", "Se", "Se", "Ga", "Ga", "Se", "Se", "Ga", "Ga", "Se", "Se", "Ga", "Ga", "Se", "Se", "Sb", "Sb", "Sb", "Sb", "Sb", "Sb", "Sb", "Sb", "Sb", "Sb", "Sb", "Sb", "Sb", "Sb", "Sb", "Sb", "Sb", "Sb"], "positions_A": [[0.991, 0.439, 23.32], [0.989, 0.439, 20.886], [0.996, 2.6, 24.49], [1.001, 2.596, 19.709], [-0.864, 3.697, 23.322], [-0.856, 3.7, 20.888], [-0.885, 5.858, 24.489], [-0.886, 5.864, 19.714], [4.738, 0.442, 23.326], [4.734, 0.442, 20.896], [4.757, 2.61, 24.476], [4.767, 2.614, 19.746], [2.869, 3.677, 23.325], [2.868, 3.672, 20.894], [2.866, 5.848, 24.474], [2.854, 5.839, 19.746], [0.02, 0.026, 16.147], [3.717, 2.161, 16.148], [0.009, 4.313, 16.163], [1.245, 2.174, 14.604], [5.002, 4.329, 14.655], [1.25, 6.493, 14.657], [2.5, 4.33, 12.342], [-1.25, 6.496, 12.342], [6.25, 2.165, 12.342], [3.75, 6.496, 10.844], [3.75, 2.165, 10.844], [0.0, 4.33, 10.844], [1.25, 2.165, 8.541], [5.0, 4.33, 8.541], [1.25, 6.496, 8.541], [2.5, 4.33, 7.028], [-1.25, 6.496, 7.028], [6.25, 2.165, 7.028]]}}, {"contact_thickness": "8 planes", "contact_strains": [0.0007, 0.0007], "area_A2": 48.72, "weight": 0.5, "values": {"electron_barrier_eV": 0.855, "hole_barrier_eV": 2.133, "work_function_of_slab_underside_eV": 4.283, "vacuum_level_change_on_adding_sheet_eV": -0.096, "rigid_work_of_separation_J_per_m2": 0.209, "spacing_between_outer_planes_A": 3.593}, "largest_force_eV_per_A": 0.006, "structure_from_learned_potential": {"cell_A": [[7.5, 0.0, 0.0], [-3.75, 6.496, 0.0], [0.0, 0.0, 35.384]], "symbols": ["Ga", "Ga", "Se", "Se", "Ga", "Ga", "Se", "Se", "Ga", "Ga", "Se", "Se", "Ga", "Ga", "Se", "Se", "Sb", "Sb", "Sb", "Sb", "Sb", "Sb", "Sb", "Sb", "Sb", "Sb", "Sb", "Sb", "Sb", "Sb", "Sb", "Sb", "Sb", "Sb", "Sb", "Sb", "Sb", "Sb", "Sb", "Sb"], "positions_A": [[0.712, 5.917, 27.208], [0.713, 5.901, 24.764], [0.714, 8.092, 28.362], [0.736, 8.074, 23.62], [-1.165, 9.181, 27.204], [-1.155, 9.174, 24.758], [-1.163, 11.342, 28.384], [-1.164, 11.33, 23.569], [4.451, 5.936, 27.204], [4.442, 5.94, 24.756], [4.465, 8.098, 28.382], [4.473, 8.106, 23.577], [2.595, 9.181, 27.208], [2.605, 9.182, 24.766], [2.578, 11.348, 28.375], [2.564, 11.35, 23.596], [0.006, 0.007, 20.136], [3.72, 2.184, 20.108], [0.014, 4.315, 20.129], [1.237, 2.16, 18.591], [5.004, 4.34, 18.621], [1.251, 6.496, 18.633], [2.5, 4.33, 16.296], [-1.25, 6.496, 16.296], [6.25, 2.165, 16.296], [3.75, 6.496, 14.798], [3.75, 2.165, 14.798], [0.0, 4.33, 14.798], [1.25, 2.165, 12.371], [5.0, 4.33, 12.371], [1.25, 6.496, 12.371], [2.5, 4.33, 10.871], [-1.25, 6.496, 10.871], [6.25, 2.165, 10.871], [3.75, 6.496, 8.503], [3.75, 2.165, 8.503], [0.0, 4.33, 8.503], [1.25, 2.165, 7.0], [5.0, 4.33, 7.0], [1.25, 6.496, 7.0]]}, "structure_after_dft": {"cell_A": [[7.5, 0.0, 0.0], [-3.75, 6.496, 0.0], [0.0, 0.0, 35.384]], "symbols": ["Ga", "Ga", "Se", "Se", "Ga", "Ga", "Se", "Se", "Ga", "Ga", "Se", "Se", "Ga", "Ga", "Se", "Se", "Sb", "Sb", "Sb", "Sb", "Sb", "Sb", "Sb", "Sb", "Sb", "Sb", "Sb", "Sb", "Sb", "Sb", "Sb", "Sb", "Sb", "Sb", "Sb", "Sb", "Sb", "Sb", "Sb", "Sb"], "positions_A": [[0.714, 5.913, 27.214], [0.717, 5.908, 24.784], [0.718, 8.086, 28.36], [0.731, 8.079, 23.645], [-1.159, 9.176, 27.21], [-1.156, 9.178, 24.777], [-1.162, 11.335, 28.381], [-1.164, 11.334, 23.598], [4.45, 5.934, 27.21], [4.446, 5.94, 24.776], [4.468, 8.096, 28.376], [4.471, 8.105, 23.606], [2.596, 9.179, 27.215], [2.602, 9.182, 24.785], [2.577, 11.345, 28.369], [2.57, 11.35, 23.626], [0.009, 0.007, 20.036], [3.726, 2.177, 20.014], [0.016, 4.313, 20.027], [1.242, 2.159, 18.487], [5.006, 4.336, 18.519], [1.252, 6.497, 18.527], [2.5, 4.33, 16.2], [-1.25, 6.496, 16.2], [6.25, 2.165, 16.2], [3.75, 6.496, 14.698], [3.75, 2.165, 14.698], [0.0, 4.33, 14.698], [1.25, 2.165, 12.428], [5.0, 4.33, 12.428], [1.25, 6.496, 12.428], [2.5, 4.33, 10.927], [-1.25, 6.496, 10.927], [6.25, 2.165, 10.927], [3.75, 6.496, 8.614], [3.75, 2.165, 8.614], [0.0, 4.33, 8.614], [1.25, 2.165, 7.101], [5.0, 4.33, 7.101], [1.25, 6.496, 7.101]]}}], "run_times": ["starting structure from the learned potential PET-MAD, 2 runs (34 to 40 atoms): 22 to 26 s each on 16 vCPUs (AMD EPYC).", "r²SCAN+rVV10 relaxation in our DFT code, 2 runs (34 to 40 atoms): 235 to 254 s each on 16 vCPUs (Intel Xeon).", "r²SCAN+rVV10 single point in our DFT code, 2 runs (34 to 40 atoms): 102 to 137 s each on 16 vCPUs (AMD EPYC, Intel Xeon).", "r²SCAN+rVV10 single points on the whole and its two parts in our DFT code, 2 runs (34 to 40 atoms): 61 to 87 s each on 16 vCPUs (AMD EPYC, Intel Xeon)."]}